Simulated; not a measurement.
{"formula": "SiC", "space_group": "P6_3mc", "property": "band gap", "method": {"name": "HSE06, without phonons or spin–orbit coupling, but for the values that name the coupling", "program": "dft", "known_error": "In our tests on 150 semiconductors to which it gave 1 to 4 eV, HSE06 missed the measured gap by 0.3 eV on average, and was up to about 1 eV too narrow in ionic ones."}, "caution": "The crystal's structure or ground state is in some doubt; see the notes after the results.", "values": {"band_gap_eV": 2.87, "gap_type": "indirect", "valence_top_at": "Γ", "conduction_bottom_at": "M", "least_direct_gap_eV": 4.08, "least_direct_gap_at": "M", "band_gap_with_spin_orbit_eV": 2.87}, "measured": ["Measured on SiC (8-layer polytype, P63mc): band gap 2.8 eV (optical).", "Measured on SiC (6H, P63mc): band gap 2.86 eV (298 K, indirect).", "Measured on SiC (4H, P63mc): band gap 3.2 eV (scanning tunnelling spectroscopy).", "Measured on SiC (cubic, F-43m): smallest direct gap 6.0 eV (300 K).", "Measured on SiC (3C, F-43m): smallest direct gap 6.0 eV (298 K)."], "structure": {"cell": {"a": 3.078, "c": 40.289}, "sites": [["Si", "2a", 0, 0, 0], ["Si", "2a", 0, 0, 0.125], ["Si", "2a", 0, 0, 0.2501], ["Si", "2b", "1/3", "2/3", 0.0625], ["Si", "2b", "1/3", "2/3", 0.3125], ["Si", "2b", "1/3", "2/3", 0.4376], ["Si", "2b", "1/3", "2/3", 0.6876], ["Si", "2b", "1/3", "2/3", 0.8751], ["C", "2a", 0, 0, 0.0469], ["C", "2a", 0, 0, 0.1719], ["C", "2a", 0, 0, 0.297], ["C", "2b", "1/3", "2/3", 0.1095], ["C", "2b", "1/3", "2/3", 0.3594], ["C", "2b", "1/3", "2/3", 0.4844], ["C", "2b", "1/3", "2/3", 0.7346], ["C", "2b", "1/3", "2/3", 0.9221]], "relaxed_in": "r²SCAN", "starting_structure": "a calculated one from the Materials Project"}, "ground_state": {"method": "r²SCAN", "program": "dft", "energy_above_hull_meV_per_atom": 0, "band_gap_eV": 2.34, "magnetic_order": "none"}, "notes_on_the_results": {"notes": ["Spin–orbit coupling doesn't change the gap in r²SCAN on this structure, and so is taken not to change HSE06's.", "The remaining notes are on the crystal's structure and ground state.", "One structure of this formula that might lie lower, SiC (a second form in space group R3m, with 98 atoms in its primitive cell), went uncalculated, so the energy above the hull may be too low."]}, "run_times": {"this_property": ["HSE06 single point with band energies (32 atoms, 64 k-points, bands at 2 k-points): 52 s on 16 vCPUs (AMD EPYC).", "r²SCAN+SOC single point with band energies (32 atoms, 64 k-points, with a search for the band edges over many further k-points): 48 s on 16 vCPUs (AMD EPYC).", "Together these used 27 vCPU-minutes.", "Of these, the runs added for a study of the band edges with spin–orbit coupling (methods run: r²SCAN+SOC) used 13 vCPU-minutes.", "A calculation may also rest on runs that weren't added for it."]}}